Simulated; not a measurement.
{"formula": "Sc11Nb3O24", "space_group": "P1", "property": "point defect", "of": {"defect": "Nb vacancy", "site": ["Nb", "1a", 0.3928, 0.6759, 0.8419]}, "method": {"name": "HSE06 supercell at one k-point, with the atoms held where r²SCAN left them after a search in PBEsol, and corrected for its size", "program": "VASP 6.6.1, with our DFT code for the band gap and the permittivities, and pydefect 0.10.1 for the correction"}, "notes": ["Each charge's spin was chosen at a k-point that splits degenerate levels, and in PBEsol unless another came close there, so a higher one may be the true one. Only the nearest neighbours are listed, so longer bonds may be left out.", "In such a compound of Nb, HSE06's gap may be too wide as well as too narrow, and the levels' depths err with it.", "The remaining notes are on the crystal's structure and ground state.", "In a wide-gap oxide of Ti, V, Nb, Ta, Mo or W, the gap in r²SCAN is typically 0 to 15% below the measured edge of absorption, by our tests."], "caution": "Some of these results are doubtful; see the notes after them.", "values": {"host_band_gap_eV": 4.8, "stable_charges": null, "transition_levels": [{"charges": "+3/+2", "above_valence_band_eV": 1.12, "below_conduction_band_eV": 3.68}, {"charges": "+2/0", "above_valence_band_eV": null, "below_conduction_band_eV": null}, {"charges": "0/-1", "above_valence_band_eV": 1.58, "below_conduction_band_eV": 3.21}, {"charges": "-1/-5", "above_valence_band_eV": 2.04, "below_conduction_band_eV": 2.76}]}, "structure": {"cell": {"a": 7.866, "b": 7.887, "c": 7.921, "alpha": 71.33, "beta": 72.25, "gamma": 72.31}, "sites": [["Sc", "1a", 0, 0, 0], ["Sc", "1a", 0.02, 0.7955, 0.6767], ["Sc", "1a", 0.1776, 0.3567, 0.8835], ["Sc", "1a", 0.2123, 0.1602, 0.5556], ["Sc", "1a", 0.3159, 0.971, 0.2177], ["Sc", "1a", 0.4994, 0.4954, 0.4864], ["Sc", "1a", 0.5347, 0.2833, 0.176], ["Sc", "1a", 0.6789, 0.8613, 0.3817], ["Sc", "1a", 0.7099, 0.6495, 0.0634], ["Sc", "1a", 0.8231, 0.4649, 0.7112], ["Sc", "1a", 0.8914, 0.1789, 0.3511], ["Nb", "1a", 0.0995, 0.5815, 0.2858], ["Nb", "1a", 0.3928, 0.6759, 0.8419], ["Nb", "1a", 0.6062, 0.0791, 0.7762], ["O", "1a", 0.0194, 0.2416, 0.7842], ["O", "1a", 0.0208, 0.3498, 0.4033], ["O", "1a", 0.0982, 0.1642, 0.1095], ["O", "1a", 0.1123, 0.9897, 0.4583], ["O", "1a", 0.1904, 0.8041, 0.1544], ["O", "1a", 0.2032, 0.8935, 0.7818], ["O", "1a", 0.2502, 0.5063, 0.0333], ["O", "1a", 0.2794, 0.5882, 0.6887], ["O", "1a", 0.3298, 0.4332, 0.3643], ["O", "1a", 0.3787, 0.2137, 0.6912], ["O", "1a", 0.4371, 0.0641, 0.3713], ["O", "1a", 0.4749, 0.1511, 0.0073], ["O", "1a", 0.52, 0.7443, 0.285], ["O", "1a", 0.5157, 0.8382, 0.8952], ["O", "1a", 0.588, 0.6626, 0.6169], ["O", "1a", 0.6056, 0.4887, 0.9466], ["O", "1a", 0.6918, 0.3027, 0.6441], ["O", "1a", 0.6911, 0.4024, 0.2686], ["O", "1a", 0.742, 0.9841, 0.5552], ["O", "1a", 0.7774, 0.0793, 0.1919], ["O", "1a", 0.8303, 0.9384, 0.8685], ["O", "1a", 0.8809, 0.7072, 0.1903], ["O", "1a", 0.9333, 0.5636, 0.8676], ["O", "1a", 0.9698, 0.6586, 0.5079]], "relaxed_in": "r²SCAN", "starting_structure": "a calculated one from the Materials Project"}, "ground_state": {"method": "r²SCAN", "program": "our DFT code", "energy_above_hull_meV_per_atom": 8, "magnetic_order": "none"}, "notes_on_the_results": {"notes": ["Charges from +3 to −5 were calculated, in a supercell of 114 atoms whose images lie 9.3 Å apart. There, at one mean-value k-point, away from Γ, VASP relaxed 87 defect structures with PBEsol, and then, with r²SCAN, the best at each charge that the defect held. A relaxation stops, often at its first step in the second functional, once it is predicted to gain under 4 meV more in the first or 8 meV in the second, and that gain is counted. One that runs out of steps may have up to 50 meV left. The size correction (after Kumagai and Oba) uses a static permittivity of 25 to 35 by axis. Of three sites it is on the one that is lowest at a charge of −5, by 1.64 and 1.85 eV in PBEsol. Its other charges were started only there, and on another site its levels may differ.", "VASP then ran HSE06 on nine of the defect's structures and on the perfect cell, with the atoms held. Those are the states that were stable in r²SCAN or might become so, and the hybrid hasn't tested any other charge. The valence-band top is the perfect cell's highest level, moved by r²SCAN's step from its k-point to the true top, and the gap of 4.8 eV is HSE06's by our DFT code.", "The study in r²SCAN has these doubts. The closed shell at a charge of +1 came out unstable beside a stable open one, from whose structure it wasn't started. So a lower form or spin of it may have been missed, and its energy and levels aren't settled. With the Fermi level at the conduction-band bottom, Sc on Nb's site and a distant vacancy of Sc together cost 1.5 eV less, so there this vacancy may turn into such a pair. The hybrid ran only on its structures, so a level beside a charge of +1 isn't settled here either.", "As the Fermi level rises through the gap, the defect's charge seems to go from +3 to +2, then 0, then −1, then −5. (+3/+2) lies 1.12 eV above the valence-band top and 3.68 eV below the conduction-band bottom. (+2/0) isn't settled, and came out 1.41 eV above the valence-band top and 3.39 eV below the conduction-band bottom. It takes more than one electron at once (negative U), and there the charge +1 lies 0.29 eV higher. (0/−1) lies 1.58 eV above the valence-band top and 3.21 eV below the conduction-band bottom. (−1/−5) lies 2.04 eV above the valence-band top and 2.76 eV below the conduction-band bottom. It takes more than one electron at once (negative U), and there the charge −2 lies 0.34 eV higher, −3 lies 0.49 eV higher and −4 lies 0.16 eV higher.", "Counting from the valence-band top, the study from r²SCAN's energies, in the same gap, has (+3/+2) at 1.16 eV; (+2/0) at 1.21 eV; (0/−1) at 1.57 eV; (−1/−5) at 1.91 eV. Not all of that study's levels are settled.", "At a charge of −5, its 6 nearest O (at first 1.94 to 2.08 Å away) move by 0.1 to 0.4 Å outwards. At a charge of −1, one O atom nearby moves 2.0 Å, into the empty site, and then has 2 O at 1.47 Å. At a charge of 0, with one unpaired electron and 90% of the atoms' spin on three O, one O atom nearby moves 2.0 Å, into the empty site, and then has 2 O at 1.36 Å. At a charge of +2, with one unpaired electron and 87% of the atoms' spin on two O, one O atom nearby moves 1.6 Å towards the site, and then has 2 O at 1.44 Å, while one other O atom moves 1.0 Å, and 5 atoms have between them formed 3 O–O bonds of 1.37 to 1.44 Å. At a charge of +3, with two unpaired electrons and 81% of the atoms' spin on four O, one O atom nearby moves 1.6 Å, and then has 2 O at 1.37 Å, while one other O atom moves 1.0 Å, and 5 atoms have between them formed 3 O–O bonds of 1.34 to 1.37 Å.", "At a charge of +3, HSE06 leaves a force of 1.6 eV/Å, net of any in the perfect cell, on an atom, so that state might gain up to some tenths of an eV by relaxing.", "At a charge of −3 or above, the vacancy's holes can bond the anions around it in many ways. So further starting structures brought those anions together, or moved one towards the empty site. The most promising new structures, if any, were also relaxed in r²SCAN, and count where it finds them clearly lower. A still lower one isn't ruled out. At a charge of −5 the correction for the cell's size is 2.2 eV. It takes the charge as a point, and hasn't been tested here at so high a charge, so what rests on that state is less sure than usual."], "on_the_method": {"known_error": "This sort of defect wasn't checked systematically, but donors' levels deeper than 0.1 eV were 0.3 eV from measured ones on average, and anion vacancies' 0.5 eV."}}, "run_times": {"this_property": ["Our DFT code, r²SCAN single point (38 atoms, 3×3×3 k-mesh): 71 s on 4 vCPUs (AMD EPYC).", "Our DFT code, HSE06 single point with band energies (38 atoms, 12 k-points, bands at 3 k-points): 5.1 min on 16 vCPUs (Intel Xeon).", "Our DFT code, r²SCAN single point with band energies (38 atoms, 60 k-points, bands at 4 k-points): 29 s on 16 vCPUs (AMD EPYC).", "Our DFT code, r²SCAN DFPT Γ-point phonons, permittivity and Born charges with their ground state (38 atoms, 3×3×3 k-mesh, further k-points of its own for the field's response): 4.9 min on 16 vCPUs (AMD EPYC).", "pydefect, finite-size charge corrections, 105 runs: 2 to 4 s each on 4 vCPUs, summing to 4.1 min.", "Its runs, timed or not, include those on the perfect crystal, and the semilocal search for the defect's structures."]}}